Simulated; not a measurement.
{"formula": "ThReI", "space_group": "R-3m", "property": "electric field gradients and quadrupole couplings", "method": {"name": "r²SCAN+rVV10", "program": "dft", "known_error": "In our tests on 74 crystals, 83 quadrupole couplings of various elements lay typically 10% from the measured ones, and within 25% four times in five, though small ones can be far off."}, "notes": ["Spin–orbit coupling is left out, which can move the gradients at and beside Th, Re and I. In our tests it moved some heavy elements' by next to nothing, and Bi's in Bi₂Se₃ by over half."], "caution": "Some of these results are doubtful; see the notes after them.", "values": {"sites": null}, "structure": {"cell": {"a": 4.22, "c": 36.149}, "sites": [["Th", "6c", 0, 0, 0.0566], ["Re", "6c", 0, 0, 0.3415], ["I", "6c", 0, 0, 0.2141]], "relaxed_in": "r²SCAN+rVV10", "starting_structure": "a calculated one from the Alexandria database"}, "ground_state": {"method": "r²SCAN+rVV10", "program": "dft", "energy_above_hull_meV_per_atom": 0, "magnetic_order": "none"}, "notes_on_the_results": {"notes": ["The gradients are for atoms at rest. Vzz is the tensor's principal value of largest size, in 10²¹ V/m², and η its asymmetry. C_Q is the size of eQVzz/h, for ¹⁸⁷Re, which has spin 5/2 and Q = +1940 mb (Stone, IAEA, INDC(NDS)-0833, 2021). None is given as a value, since a gradient at Re didn't settle.", "The gradient at Re didn't settle, since its Vzz of about −1.36 changes by 0.42 on a coarser mesh of k-points.", "Vzz at other sites: Th −5.34, I +3.71.", "At another element's site that isn't called unsure, a coarser mesh of k-points may change the gradient by up to a quarter, or by 0.04 × 10²¹ V/m² where it is small."]}, "run_times": {"this_property": ["r²SCAN+rVV10 single point with electric field gradients, 2 runs (6 atoms, 800 eV cutoff): 52 s (1,323 k-points) and 86 s (2,700 k-points) on 16 vCPUs (Intel Xeon)."]}}